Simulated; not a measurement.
{"formula": "CuAl5Te8", "space_group": "F-43m", "property": "refractive index and optical absorption", "method": {"name": "r²SCAN+rVV10 by independent particles, moved to HSE06's gap, without excitons, local fields, phonons or spin–orbit coupling", "program": "dft", "known_error": "In our tests on 54 crystals with direct gaps over 1.2 eV, it missed the refractive index measured below the gap by 3% on average, while Abbe numbers were about a quarter too high, and absorption near the edge was often only half the measured."}, "notes": ["The onsets share the error of HSE06's gap. In our tests on 80 compounds of Cu or Ag, HSE06 missed the measured gap by 0.35 eV on average, and was usually too narrow.", "The remaining notes are on the crystal's structure and ground state.", "r²SCAN+rVV10 puts Cu's and Ag's filled d levels too high, so such a compound's gap is typically 0.6 to 1.1 eV too narrow, and can close.", "With spin–orbit coupling a gap in r²SCAN+rVV10 is usually too narrow, so it needn't be nearer the real one than the gap without."], "caution": "Some of these results are doubtful; see the notes after them.", "structure": {"cell": {"a": 11.46}, "sites": [["Cu", "4a", 0, 0, 0], ["Al", "4c", 0.25, 0.25, 0.25], ["Al", "16e", 0.632, 0.632, 0.632], ["Te", "16e", 0.3837, 0.3837, 0.3837], ["Te", "16e", 0.8704, 0.8704, 0.8704]], "relaxed_in": "r²SCAN+rVV10", "starting_structure": "a calculated one from the Alexandria database"}, "values": {"refractive_index_at_long_wavelengths": 3.22, "electronic_permittivity": 10.3, "refractive_index_at_589_nm": 3.49, "abbe_number": null, "onset_of_direct_absorption_at_1_per_μm_eV": 1.01, "onset_above_band_gap_eV": 0.2, "onset_of_direct_absorption_at_10_per_μm_eV": 2.68, "direct_absorption_at_589_nm_per_μm": 6.3, "efficiency_of_an_ideal_solar_cell_0.5_μm_thick_by_direct_absorption_percent": 22.4}, "ground_state": {"method": "r²SCAN+rVV10", "program": "dft", "energy_above_hull_meV_per_atom": 59, "magnetic_order": "none"}, "notes_on_the_results": {"notes": ["Every transition is moved up by 0.26 eV, which makes the least direct gap 1.00 eV, as in HSE06. The band gap in HSE06 is 0.81 eV, and without phonons nothing is absorbed between the two.", "The transition across r²SCAN+rVV10's least direct gap, at Γ, is allowed: its Kane energy 2|p|²/m is 2.60 eV, as a mean over polarisations. That is summed over the 3 transitions within about 0.03 eV of the lowest.", "Up to 8 eV, the mean ε₂, smoothed by 0.1 eV, has peaks of 1.8 at 1.3 eV, 17 at 4.0 eV and 19 at 4.8 eV.", "Light of 589 nm lies above the direct gap, so the index there is the real part of a complex one, which we haven't tested and which can change fast with the wavelength. The index rises by 0.2608 from 656 to 486 nm, for an Abbe number of 9.5, which doesn't count, since the crystal absorbs at or near those wavelengths.", "Sunlight (AM1.5G) offers 53.6 mA/cm² above the band gap of 0.81 eV, of which a film 500 nm thick on a mirror, with no reflection at its front, absorbs 46.2 by direct transitions. With only the radiative loss of a perfect absorber with that gap, a film's efficiency would be 22.4%.", "Spin–orbit coupling, which is left out, narrows the least direct gap by 0.30 eV, and may move the onsets by as much. The absorption at 589 nm could then be much stronger. A solar cell's efficiency could be far from this one.", "The remaining notes are on the crystal's structure and ground state.", "The crystal lies 59 meV per atom above another structure of this formula, one built by analogy with a form of CuIn₅Te₈, in space group C2."]}, "run_times": {"this_property": ["HSE06 single point, 2 runs (14 atoms, 4×4×4 k-mesh): 40 to 42 s each on 16 vCPUs (Intel Xeon).", "r²SCAN+rVV10 single point with independent-particle optics (14 atoms, 5×5×5 k-mesh, 149 bands, k·p interpolation between the k-points): 83 s on 4 vCPUs (Intel Xeon).", "r²SCAN+rVV10 single point with independent-particle optics (14 atoms, 5×5×5 k-mesh, 1 k-point for the optics, 22 empty bands): 63 s on 4 vCPUs (Intel Xeon).", "Together these used 32 vCPU-minutes."]}}